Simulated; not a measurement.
{"formula": "PdPt3", "space_group": "Cmmm", "property": "band gap", "method": {"name": "HSE06, without phonons or spin–orbit coupling", "program": "dft", "known_error": "In our tests HSE06 closed several narrow gaps, of up to 0.3 eV, and an optical one of 0.75 eV. A zero can also be false where the real crystal has a lower symmetry."}, "caution": "The crystal's structure or ground state is in some doubt; see the notes after the results.", "structure": {"cell": {"a": 5.571, "b": 7.857, "c": 2.773}, "sites": [["Pd", "2a", 0, 0, 0], ["Pt", "2b", 0.5, 0, 0], ["Pt", "4f", 0.25, 0.25, 0.5]], "relaxed_in": "r²SCAN", "starting_structure": "a calculated one from the Alexandria database"}, "values": {"band_gap_eV": 0.0}, "ground_state": {"method": "r²SCAN", "program": "dft", "energy_above_hull_meV_per_atom": 0, "band_gap_eV": 0.0, "band_gap_with_spin_orbit_eV": 0.0, "magnetic_order": "ferromagnetic", "kind_of_order_is_decided_in_this_method": false}, "notes_on_the_results": {"notes": ["Neither spin has a gap at the Fermi level in HSE06.", "The remaining notes are on the crystal's structure and ground state.", "The magnetic order is undecided, since the lowest states are too close to rank with confidence. DFT often gives a metal weak moments that the real one lacks, so this one's may not be real.", "The moments vanish in a run with spin–orbit coupling, so the magnetic order that is given may exist only without it."]}, "run_times": {"this_property": ["HSE06 single point with band energies (4 atoms, 250 k-points, bands at 9 k-points, spin-polarised): 18 s on 16 vCPUs (AMD EPYC)."]}}